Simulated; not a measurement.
{"formula": "FeNi15Zn4", "space_group": "P4/mmm", "property": "plasma frequency and Fermi velocity", "method": {"name": "r²SCAN", "program": "The DFT code and BoltzTraP2 26.3.1", "known_error": "In our tests on 28 metals, its plasma frequencies missed the measured ones by 13% in the median and were mostly too high, most of all in the magnets Fe and FeSn, at 1.7 and 2.6 times the measured."}, "notes": ["BoltzTraP2 interpolated the bands from 630 irreducible k-points. The sums over the Fermi surface are at 300 K, without spin–orbit coupling. The plasma frequency is Drude's, unscreened. All electrons are taken to have one mean free path λ, which isn't calculated. Correlations that make electrons heavier are left out.", "These are the figures of the magnetic order that is given, and can change much with that order.", "The remaining notes are on the crystal's structure and ground state.", "r²SCAN puts the magnetic metals Cr, Fe and Co too low in energy beside many of their compounds, so one that has been made can seem unstable, most of all where that element is among its competing phases.", "r²SCAN can give a metal moments that are too large, or that the real one lacks, and can choose the wrong order."], "structure": {"cell": {"a": 3.53, "c": 17.62}, "sites": [["Fe", "1a", 0, 0, 0], ["Ni", "1c", 0.5, 0.5, 0], ["Ni", "2e", 0, 0.5, 0.5], ["Ni", "2h", 0.5, 0.5, 0.199], ["Ni", "2h", 0.5, 0.5, 0.3998], ["Ni", "4i", 0, 0.5, 0.0978], ["Ni", "4i", 0, 0.5, 0.2993], ["Zn", "2g", 0, 0, 0.1994], ["Zn", "2g", 0, 0, 0.3996]], "relaxed_in": "r²SCAN", "starting_structure": "a calculated one from the Alexandria database"}, "values": {"plasma_frequency_eV": 4.56, "rms_fermi_velocity_1e5_m_per_s": 3.73, "resistivity_times_mean_free_path_1e-16_ohm_m2": 11.0, "lowest_plasma_frequency_eV": 3.94, "highest_plasma_frequency_eV": 4.84, "resistivity_times_mean_free_path_along_best_axis_1e-16_ohm_m2": 9.6, "resistivity_times_mean_free_path_along_worst_axis_1e-16_ohm_m2": 15.8, "spin_polarisation_of_current_percent": 49}, "ground_state": {"method": "r²SCAN", "program": "dft", "energy_above_hull_meV_per_atom": 16, "magnetic_order": "ferromagnetic"}, "notes_on_the_results": {"notes": ["The plasma frequency is 4.84 eV in the ab plane and 3.94 along c, with a root mean square of 4.56.", "The resistivity times λ is 9.60 × 10⁻¹⁶ Ω m² in the ab plane and 15.8 along c, with a harmonic mean of 11.0.", "The mean plasma frequency is 3.93 eV for the majority spin and 2.31 eV for the minority spin, which add in squares. In these sums the two spins have 0.16 and 0.47 states per eV and atom, with root-mean-square velocities of 6.34 and 2.19 × 10⁵ m/s. With one relaxation time, the current's spin polarisation is 49%, in favour of the majority spin."]}, "run_times": {"this_property": ["r²SCAN single point with band energies, 13 runs (20 atoms, 1,014 k-points, spin-polarised): from 54 s to 3.4 min (both of those: bands at 160 k-points) on 16 vCPUs, summing to 22 min.", "BoltzTraP2, band interpolation and Boltzmann transport, 4 runs (20 atoms): from 17 s (38 bands, 112 irreducible k-points) to 23 s (39 bands, 630 irreducible k-points) on 4 vCPUs (AMD EPYC), summing to 80 s.", "Together these used 6.0 vCPU-hours."]}}